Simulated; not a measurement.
{"material": "amorphous Y₅₅Al₃₈Hf₇ oxide", "family": "amorphous high-κ oxides", "design": {"base": "Y", "second": "Al", "second_percent": 38, "third": "Hf", "third_percent": 7, "fourth": null, "fourth_percent": 0, "nitrogen": 0}, "nominal_atomic_percent": {"Al": 14.99, "Hf": 2.76, "O": 60.55, "Y": 21.7}, "method": "One cell of this glass, which learned potentials quenched from the melt and DFT then relaxed. One cell's values scatter about the glass's. Springs kept the hot anions from pairing. So fast a quench leaves more disorder than a real glass has, and the composition may really crystallise or unmix. VASP then calculated the cells in r²SCAN+rVV10 at one k-point, without spin. A cell counts as relaxed if no force is over 0.15 eV/Å. A learned potential proposes how the ions follow a strain or a field, and directions in which it slides are pinned. That can leave one cell's modulus a fifth too high. The moduli are Voigt's averages, an upper bound. Neighbours are counted within 1.32 times the cation's usual distance to its three nearest anions, and their means are over the cations. The mean bond length averages each kind of bond's median. The formation energy is from the elements' crystals and molecules, whose runs had their own cutoff and k-meshes, with no correction. The electrons' responses are plain r²SCAN's. The spectrum is of independent electrons on a finer mesh, with the empty bands raised by HSE06's shift. Tauc's line is fitted where α is 30,000 to 200,000 per cm, and no gap is given where it ends well below the cells' lowest transitions. The index is at 633 nm, from ε∞ in a finite field, with that spectrum's dispersion.", "check_against_measurements": {"summary": "Against measurements on dense films and bulk glasses of oxides and oxynitrides, this method's mean error, and its root-mean-square error in a change, were: density 1% low and 5% (45 cases); Young's modulus 18% low and 21% (29 cases); index 1% high and 3% (34 cases); dielectric constant κ 3% low and 37% (76 cases); Tauc gap 13% low and 23% (31 cases, and 1 with no value). Over amorphous materials of all sorts, they were 1% high and 2% for 50 bond lengths, and 1% high and 13% for 53 coordination numbers. No formation energy or thermal conductivity was compared.", "properties": {"density": {"bar": "met", "least_change_taken_as_resolved": "12%"}, "Young's modulus": {"bar": "missed, with an error in a change of 21% (23% among films), against a bar of 11% and 64% for predicting no change", "least_change_taken_as_resolved": "26%"}, "refractive index": {"bar": "missed, with an error in a change of 4.1% among films, against a bar of 3.5% and 19% for predicting no change", "least_change_taken_as_resolved": "7%"}, "dielectric constant κ": {"bar": "missed, with an error in a change of 37% (45% among films), against a bar of 15% and 90% for predicting no change", "least_change_taken_as_resolved": "57%"}, "Tauc gap": {"bar": "missed, with an error in a change of 23%, against a bar of 9% and 39% for predicting no change", "least_change_taken_as_resolved": "26%"}, "mean bond length": {"bar": "missed, with an error in a change of 2.7% among films, against a bar of 2% and 22% for predicting no change", "least_change_taken_as_resolved": "4%"}, "mean coordination number": {"bar": "missed, with an error in a change of 13% (15% among films), against a bar of 10% and 69% for predicting no change", "least_change_taken_as_resolved": "17%"}}}, "atoms_in_the_cell": {"Al": 15, "Hf": 3, "O": 60, "Y": 21}, "density_g_per_cm3": 4.867, "youngs_modulus_gpa": 129.296, "mean_coordination": 5.538, "mean_bond_length_angstrom": 2.124, "formation_energy_ev_per_atom": -3.626, "static_dielectric_constant": 14.227, "refractive_index": 1.885, "tauc_gap_ev": 5.685, "bulk_modulus_gpa": 111.518, "shear_modulus_gpa": 49.472, "electronic_dielectric_constant": 3.468, "hse06_gap_between_levels_at_gamma_ev": 5.265, "failures": [], "structure_from_the_learned_potential": {"cubic_cell_side_angstrom": 10.889, "positions_angstrom": {"Al": [[10.635, 9.566, 1.125], [8.126, 3.972, 7.848], [5.911, 7.868, 3.187], [4.061, 9.976, 7.563], [10.519, 1.972, 7.393], [9.202, 5.574, 4.541], [4.84, 9.185, 10.622], [8.011, 5.39, 2.008], [0.774, 3.492, 4.02], [1.604, 1.031, 4.337], [3.598, 6.715, 1.485], [6.887, 9.395, 8.996], [4.009, 5.165, 7.574], [5.844, 7.767, 6.403], [4.559, 1.124, 0.909]], "Hf": [[7.078, 2.485, 1.166], [8.191, 7.991, 0.314], [7.58, 10.568, 2.867]], "O": [[0.638, 2.688, 10.598], [2.263, 2.755, 4.659], [2.531, 5.739, 6.794], [9.547, 6.613, 5.884], [3.942, 5.072, 9.293], [6.771, 3.971, 8.972], [10.354, 7.941, 0.379], [9.635, 6.617, 3.189], [7.79, 4.816, 3.785], [6.673, 4.395, 1.255], [7.089, 8.673, 7.225], [1.515, 0.54, 5.988], [3.912, 10.44, 0.549], [0.433, 9.584, 2.773], [0.804, 3.278, 7.319], [5.88, 9.625, 3.326], [9.496, 4.112, 1.788], [0.15, 1.839, 3.652], [8.776, 9.591, 1.556], [3.213, 2.045, 9.078], [5.853, 1.054, 2.138], [9.225, 2.667, 8.419], [10.41, 4.303, 4.922], [0.107, 0.571, 8.413], [6.138, 7.163, 4.774], [8.387, 1.588, 2.53], [3.929, 5.06, 1.116], [10.529, 0.279, 0.357], [7.176, 0.302, 8.373], [8.731, 5.977, 0.412], [3.955, 5.346, 4.208], [4.354, 8.757, 6.298], [9.302, 5.268, 8.248], [9.781, 9.221, 6.569], [7.626, 3.757, 6.217], [4.098, 7.621, 0.024], [5.697, 1.895, 10.662], [4.472, 0.657, 6.794], [7.082, 7.266, 9.554], [4.141, 7.724, 2.85], [1.919, 7.174, 1.588], [5.208, 2.869, 4.076], [8.695, 9.234, 9.442], [3.224, 2.222, 1.152], [9.523, 1.369, 6.097], [8.626, 2.289, 10.888], [1.318, 4.253, 2.565], [2.935, 0.242, 3.526], [1.405, 8.216, 5.25], [5.087, 9.495, 8.893], [1.48, 9.535, 0.278], [0.391, 7.488, 8.2], [8.487, 9.601, 4.288], [7.126, 0.86, 4.734], [4.525, 3.583, 6.95], [6.555, 9.416, 0.025], [2.532, 9.868, 8.468], [5.278, 6.205, 6.965], [6.965, 7.09, 1.942], [0.863, 5.422, 10.411]], "Y": [[0.386, 5.477, 6.989], [0.928, 9.557, 7.028], [9.83, 4.183, 10.161], [9.085, 0.591, 9.589], [5.834, 4.696, 5.163], [2.57, 3.811, 10.531], [8.114, 10.544, 6.268], [4.987, 0.751, 4.405], [2.723, 2.265, 6.886], [3.262, 7.126, 5.144], [3.566, 3.709, 2.906], [2.555, 9.392, 2.204], [0.1, 5.944, 1.618], [1.486, 7.614, 10.094], [9.01, 7.551, 7.916], [5.547, 2.065, 8.485], [8.572, 2.554, 4.592], [1.702, 0.552, 10.025], [5.857, 5.56, 10.304], [10.423, 2.11, 1.543], [10.25, 8.414, 4.387]]}}, "structure_relaxed_by_dft": {"cubic_cell_side_angstrom": 10.872, "positions_angstrom": {"Al": [[10.622, 9.551, 1.131], [8.108, 3.968, 7.834], [5.9, 7.856, 3.19], [4.062, 9.96, 7.563], [10.497, 1.973, 7.388], [9.187, 5.567, 4.523], [4.849, 9.17, 10.617], [8.006, 5.392, 2.004], [0.785, 3.489, 4.007], [1.598, 1.02, 4.316], [3.599, 6.692, 1.486], [6.888, 9.358, 8.989], [4.014, 5.15, 7.569], [5.836, 7.753, 6.397], [4.543, 1.119, 0.91]], "Hf": [[7.052, 2.49, 1.17], [8.187, 7.988, 0.322], [7.545, 10.558, 2.861]], "O": [[0.627, 2.684, 10.568], [2.267, 2.739, 4.645], [2.539, 5.724, 6.793], [9.516, 6.612, 5.861], [3.936, 5.054, 9.285], [6.767, 3.985, 8.968], [10.337, 7.925, 0.387], [9.595, 6.605, 3.158], [7.783, 4.794, 3.776], [6.661, 4.399, 1.267], [7.082, 8.659, 7.211], [1.534, 0.516, 5.965], [3.902, 10.422, 0.539], [0.44, 9.581, 2.782], [0.8, 3.278, 7.303], [5.844, 9.612, 3.332], [9.489, 4.123, 1.778], [0.145, 1.842, 3.641], [8.774, 9.587, 1.565], [3.206, 2.042, 9.062], [5.833, 1.048, 2.139], [9.199, 2.663, 8.404], [10.411, 4.315, 4.905], [0.113, 0.57, 8.393], [6.13, 7.147, 4.772], [8.366, 1.589, 2.523], [3.929, 5.041, 1.114], [10.518, 0.277, 0.357], [7.165, 0.295, 8.369], [8.687, 5.968, 0.383], [3.94, 5.325, 4.202], [4.344, 8.742, 6.296], [9.286, 5.266, 8.218], [9.772, 9.214, 6.541], [7.604, 3.737, 6.209], [4.118, 7.6, 0.033], [5.669, 1.914, 10.653], [4.475, 0.656, 6.79], [7.052, 7.302, 9.538], [4.136, 7.698, 2.85], [1.923, 7.159, 1.578], [5.221, 2.861, 4.067], [8.697, 9.222, 9.43], [3.196, 2.201, 1.148], [9.517, 1.369, 6.082], [8.602, 2.29, 0.004], [1.33, 4.253, 2.552], [2.936, 0.251, 3.496], [1.38, 8.143, 5.244], [5.088, 9.479, 8.891], [1.475, 9.517, 0.289], [0.393, 7.488, 8.181], [8.437, 9.57, 4.284], [7.112, 0.852, 4.721], [4.523, 3.57, 6.936], [6.561, 9.424, 0.05], [2.534, 9.853, 8.462], [5.283, 6.19, 6.966], [6.963, 7.093, 1.949], [0.852, 5.421, 10.38]], "Y": [[0.388, 5.479, 6.963], [0.935, 9.525, 7.013], [9.802, 4.182, 10.136], [9.068, 0.591, 9.58], [5.829, 4.685, 5.152], [2.559, 3.805, 10.518], [8.099, 10.534, 6.268], [4.968, 0.744, 4.414], [2.717, 2.256, 6.875], [3.257, 7.105, 5.14], [3.571, 3.688, 2.894], [2.561, 9.37, 2.204], [0.109, 5.933, 1.609], [1.491, 7.605, 10.077], [9.008, 7.541, 7.899], [5.535, 2.073, 8.471], [8.554, 2.547, 4.581], [1.702, 0.558, 10.019], [5.847, 5.569, 10.294], [10.398, 2.106, 1.534], [10.211, 8.407, 4.371]]}}, "run_times": ["melt and quench on the learned potential PET-MAD-S 1.6 (with VASP's single points, to correct its pressure), 6 runs (99 to 101 atoms): 6,534 to 8,631 s each on 4 vCPUs (AMD EPYC).", "r²SCAN+rVV10 relaxation in VASP, 6 runs (99 to 101 atoms): 526 to 882 s each on 16 vCPUs (AMD EPYC).", "r²SCAN response to a field in VASP, 4 runs (99 to 101 atoms): 889 to 2,184 s each on 16 vCPUs (AMD EPYC, Intel Xeon).", "r²SCAN+rVV10 force constants in VASP, 4 runs (99 to 101 atoms): 491 to 689 s each on 16 vCPUs (AMD EPYC, Intel Xeon).", "r²SCAN+rVV10 elastic constants in VASP, 6 runs (99 to 101 atoms): 767 to 2,277 s each on 16 vCPUs (AMD EPYC, Intel Xeon).", "HSE06 levels in VASP, 4 runs (99 to 101 atoms): 260 to 419 s each on 16 vCPUs (AMD EPYC, Intel Xeon).", "r²SCAN optical spectrum in VASP, 4 runs (99 to 101 atoms): 702 to 1,062 s each on 16 vCPUs (AMD EPYC, Intel Xeon)."]}